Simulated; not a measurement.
{"formula": "AlSb", "space_group": "P6_3mc", "property": "point defect", "of": {"defect": "Sn on Sb's site"}, "method": {"name": "HSE06 supercell at one k-point, with the atoms held where r²SCAN+rVV10 left them after a search in PBEsol, and corrected for its size", "program": "VASP 6.6.1, with our DFT code for the band gap and the permittivities, and pydefect 0.10.1 for the correction"}, "notes": ["Charges from +3 to −1 were calculated, in a supercell of 48 atoms whose images lie 11.2 Å apart. There, at one mean-value k-point, away from Γ, VASP relaxed 16 defect structures with PBEsol, and then, with r²SCAN+rVV10, the best at each charge that the defect held. A relaxation stops, often at its first step in the second functional, once it is predicted to gain under 4 meV more in the first or 8 meV in the second, and that gain is counted. One that runs out of steps may have up to 50 meV left. The size correction (after Kumagai and Oba) uses a static permittivity of 11.1 to 11.7 by axis.", "Only the nearest neighbours are listed, so longer bonds may be left out.", "The remaining notes are on the crystal's structure and ground state.", "The gap in r²SCAN+rVV10 is typically 20 to 30% too narrow, by our tests.", "With spin–orbit coupling a gap in r²SCAN+rVV10 is usually too narrow, so it needn't be nearer the real one than the gap without."], "caution": "Some of these results are doubtful; see the notes after them.", "values": {"host_band_gap_eV": 1.64, "stable_charges": [0, -1], "transition_levels": [{"charges": "0/-1", "above_valence_band_eV": null, "below_conduction_band_eV": null}]}, "structure": {"cell": {"a": 4.339, "c": 7.156}, "sites": [["Al", "2b", "1/3", "2/3", 0], ["Sb", "2b", "1/3", "2/3", 0.3736]], "relaxed_in": "r²SCAN+rVV10", "starting_structure": "a calculated one from the Materials Project"}, "ground_state": {"method": "r²SCAN+rVV10", "program": "our DFT code", "energy_above_hull_meV_per_atom": 7, "magnetic_order": "none"}, "notes_on_the_results": {"notes": ["VASP then ran HSE06 on three of the defect's structures and on the perfect cell, with the atoms held. Those are the states that were stable in r²SCAN or might become so, and the hybrid hasn't tested any other charge. The valence-band top is the perfect cell's highest level, moved by r²SCAN's step from its k-point to the true top, and the gap of 1.6 eV is HSE06's by our DFT code. These values leave out spin–orbit coupling, which narrows the ground state's gap by 0.22 eV.", "A carrier is widely spread in the hybrid. In so small a cell its exchange with itself and the size correction then make its level too deep, so that isn't settled. In our tests such acceptors came out 0.15 to 0.35 eV deeper than measured.", "As the Fermi level rises through the gap, the defect's charge goes from 0 to −1. (0/−1) isn't settled, and came out 0.15 eV above the valence-band top and 1.49 eV below the conduction-band bottom. No positive state was found to be stable in the gap (though the crossing (+1/0) lies only 0.12 eV inside the valence band).", "Counting from the valence-band top, the study from r²SCAN+rVV10's energies, in the same gap, has (0/−1) shallow, about 0.054 eV from the valence-band top by a hydrogen-like model.", "At a charge of −1, it has 4 Al at 2.62 Å, where Sb had 4 Al at 2.67 Å. At a charge of 0, with one unpaired electron, it has 4 Al at 2.63 to 2.68 Å, where Sb had 4 Al at 2.67 Å.", "At a charge of 0 a carrier has a wide orbital, which in so small a cell gains up to 0.09 eV too much by exchange with itself, so it may be bound that much less.", "The remaining notes are on the crystal's structure and ground state.", "The crystal lies 7 meV per atom above another structure of this formula, a measured one (COD 9008832) in space group F-43m."], "on_the_method": {"known_error": "Only two deep acceptors' levels were checked, which were 0.06 and 0.13 eV deeper than measured."}}, "run_times": {"this_property": ["Our DFT code, r²SCAN single point, 2 runs (4 atoms): 5 s (108 k-points) and 6 s (486 k-points) on 4 vCPUs (AMD EPYC).", "Our DFT code, r²SCAN single point with band energies, 3 runs (4 atoms): from 5 s (108 k-points, bands at 23 k-points) to 9 s (196 k-points, bands at 4 k-points) on 4 vCPUs, summing to 22 s.", "Our DFT code, HSE06 single point with band energies (4 atoms, 144 k-points, bands at 1 k-point): 10 s on 16 vCPUs (AMD EPYC).", "Our DFT code, r²SCAN DFPT Γ-point phonons, permittivity and Born charges with their ground state (4 atoms, 245 k-points, 600-point k-mesh for the density and further k-points of its own for the field's response): 1.9 min on 4 vCPUs (Intel Xeon).", "pydefect, finite-size charge corrections, 23 runs: 2 to 3 s each on 4 vCPUs (AMD EPYC), summing to 53 s.", "Its runs, timed or not, include those on the perfect crystal, and the semilocal search for the defect's structures."]}}